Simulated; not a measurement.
{"formula": "Lu2MgCrO6", "space_group": "P-1", "property": "relaxed structure and formation energy", "method": {"name": "r²SCAN+U (U = 1 eV on Cr)", "program": "dft", "known_error": "On oxides and halides with a U in our tests, it missed measured formation enthalpies by 0.03 eV per atom and volumes by 1% on average. Its competing phases and elements may have used any of our builds. Put on one zero, their energies agreed within 0.13 meV per atom in nine of ten, but about one magnetic run in fifty ended in another state."}, "notes": ["A learned potential took the relaxation's first steps, and DFT finished it. No distortion of lower symmetry was looked for, except any that an order of spins or orbitals brings, so the crystal may be unstable against one.", "The hull is built from a list of measured and predicted phases of these elements, in the same method. Most of those were relaxed by a learned potential and then loosely by DFT, which in a few left the potential's cell as it was.", "The energies of the metals with a U, and of O₂, F₂ and Cl₂, each have a shift that is fitted to measured formation enthalpies.", "A label such as O1 counts that element's sites, in the structure's order.", "The formation energy is relative to hcp Lu (ferromagnetic in r²SCAN, unlike the real metal; the moments lower that metal by about 25 meV per Lu atom), hcp Mg, Cr's fitted energy and O₂'s fitted energy.", "Our list of phases has no other structure of this formula, so none was compared.", "Its gap is called direct or indirect in the zone of the magnetic cell, which is twice as large as the crystal's primitive cell and folds its bands.", "r²SCAN+U can choose the wrong magnetic order, or give one to a crystal that really has none.", "With a U, an order of the d orbitals can distort a crystal far more than it really does."], "caution": "Some of these results are doubtful; see the notes after them.", "values": {"formation_energy_eV_per_atom": -3.141, "energy_above_hull_meV_per_atom": 89, "band_gap_eV": 0.92, "gap_is_direct": false, "least_direct_gap_eV": 0.96, "density_g_per_cm3": 8.02, "volume_Å3_per_atom": 10.81, "magnetic_order": "antiferromagnetic", "kind_of_order_is_decided_in_this_method": false, "net_moment_μB_per_formula_unit": 0.0, "dimensions_of_bonding": 3, "is_polar": false, "nearest_neighbours_Å": {"Cr–O": 1.88, "Mg–O": 1.99, "Lu–O": 2.18}, "neighbours": {"Lu": "7 O (5 at 2.18 to 2.25 and 2 at 2.79 to 2.80 Å) [3 more O at 3.09 to 3.18 Å]", "Mg": "6 O (2 at 1.99, 2 at 2.00 and 2 at 2.13 Å) [MgO₆ octahedron, angles 86 to 94°]", "Cr": "6 O (2 at 1.88, 2 at 1.91 and 2 at 1.94 Å) [CrO₆ octahedron, angles 87 to 93°]", "O1": "1 Cr at 1.94 Å, 1 Mg at 2.00 Å and 2 Lu at 2.22 and 2.24 Å", "O2": "1 Cr at 1.88 Å, 1 Mg at 1.99 Å and 2 Lu at 2.24 and 2.25 Å", "O3": "1 Cr at 1.91 Å, 1 Mg at 2.13 Å and 3 Lu (1 at 2.18, 1 at 2.79 and 1 at 2.80 Å)"}, "shortest_distances_of_other_pairs_Å": {"Lu–Cr": 3.11, "Lu–Mg": 3.14, "Lu–Lu": 3.48, "Mg–Cr": 3.72}, "lowest_mixture_of_other_formulas": [{"formula": "Lu2O3", "space_group": "Ia-3", "share_of_atoms": 0.5, "formation_energy_eV_per_atom": -3.949, "structure_is_from": "the Materials Project"}, {"formula": "MgCr2O4", "space_group": "Fd-3m", "share_of_atoms": 0.233, "formation_energy_eV_per_atom": -2.621, "structure_is_from": "the Materials Project"}, {"formula": "MgCrO4", "space_group": "Cmcm", "share_of_atoms": 0.2, "formation_energy_eV_per_atom": -2.205, "structure_is_from": "the Materials Project"}, {"formula": "MgO", "space_group": "Fm-3m", "share_of_atoms": 0.067, "formation_energy_eV_per_atom": -3.047, "structure_is_from": "the Materials Project"}], "energy_above_that_mixture_meV_per_atom": 89}, "structure": {"cell": {"a": 5.295, "b": 5.295, "c": 5.344, "alpha": 91.21, "beta": 119.16, "gamma": 118.74}, "sites": [["Lu", "2i", 0.4981, 0.7163, 0.2482], ["Mg", "1a", 0, 0, 0], ["Cr", "1g", 0, 0.5, 0.5], ["O", "2i", 0.1349, 0.3251, 0.8171], ["O", "2i", 0.1424, 0.3271, 0.3287], ["O", "2i", 0.4672, 0.856, 0.7373]], "relaxed_in": "r²SCAN+U (U = 1 eV on Cr)", "before_relaxation": {"source": "a calculated one from the Alexandria database", "space_group": "C2/m", "cell": {"a": 9.372, "b": 5.411, "c": 5.313, "beta": 123.92}, "sites": [["Lu", "4i", 0.2498, 0, 0.7108], ["Mg", "2a", 0, 0, 0], ["Cr", "2d", 0, 0.5, 0.5], ["O", "4i", 0.2682, 0, 0.1384], ["O", "8j", 0.0734, 0.2532, 0.3292]]}}, "notes_on_the_results": {"notes": ["The crystal's relaxation began in space group C2/m with 10 atoms in the primitive cell, and didn't keep that symmetry.", "Through its 7 O, Lu shares edges with 4 Lu, 3 Mg and 3 Cr, and corners with 2 Lu, 1 Mg and 1 Cr. Through its 6 O, Mg shares edges with 6 Lu, and corners with 2 Lu and 6 Cr. Through its 6 O, Cr shares edges with 6 Lu, and corners with 2 Lu and 6 Mg.", "The magnetic order is undecided, since the lowest states are too close to rank with confidence.", "The gap depends on the order: in r²SCAN+U and on the same k-points, another state, with a net moment of 2.0 μB per formula unit, has a gap that is 0.34 eV narrower.", "Occupations of the d shells' natural orbitals, out of 1 for each spin, with U = 1 eV on Cr: Cr, majority 0.98 × 2, 0.43, 0.36, 0.33 and minority 0.34, 0.32, 0.20, 0.15, 0.14.", "The electrons with a U may settle in several states, and this is the lowest that a search found in this cell. The orbitals with a U have less symmetry than the starting structure, and the atoms were free to follow.", "In our tests on oxides of tetravalent or pentavalent Cr, so narrow a gap in r²SCAN with a U was typically a quarter of HSE06's. So it may be several times too narrow, though the only one that we could set against measurement was too wide."]}, "run_times": {"relaxation_and_ground_state": ["The learned potential PET-OMat, first guess at the structure, which DFT may not use (10 atoms): 6 s on 4 vCPUs (Intel Xeon).", "r²SCAN+U single point, 11 runs: from 8 s (10 atoms, 96 k-points, spin-polarised) to 36 s (20 atoms, 24 k-points, spin-polarised, light settings) on 4 vCPUs (Intel Xeon), summing to 4.4 min.", "r²SCAN+U single point, 11 runs (spin-polarised): from 7 s (20 atoms, 98 k-points, light settings) to 72 s (40 atoms, 64 k-points, light settings) on 16 vCPUs, summing to 4.1 min.", "r²SCAN+U search for the lowest filling of the orbitals, 2 runs (spin-polarised, light settings): 35 s (20 atoms, 12 k-points) and 39 s (10 atoms, 24 k-points) on 4 vCPUs (Intel Xeon).", "r²SCAN+U relaxation, 2 runs (spin-polarised): 17 s (10 atoms, 180 k-points, 6 steps) and 48 s (20 atoms, 96 k-points, 11 steps) on 16 vCPUs (Intel Xeon).", "r²SCAN+U single point with band energies, 2 runs (20 atoms, 192 k-points, spin-polarised): 23 s (bands at 53 k-points) and 75 s (bands at 285 k-points) on 16 vCPUs (Intel Xeon).", "Together these used 2.2 vCPU-hours."]}}